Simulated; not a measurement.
{"series": "Core levels of the products of the adsorption of the halogens on Ir(111), with a quarter layer of O in fcc hollows (2×2)", "what_changes": "the halogen", "about": "These values are gathered from the members' own records, and the series may have further members that aren't given here. A pair of members is compared in the methods that have both. The methods disagree on it if two put it in opposite orders, each by more than any stated margin, and it's otherwise too close to tell if one is within that margin. Signs are counted likewise. A percentage is null where the mean size is within the margin. Agreement between methods doesn't show that they're right.", "quantities": [{"quantity": "shift of the named atom's line from the free molecule's, in eV", "methods_and_checks": ["Plane-wave PAW DFT in VASP 6.6.1, as the difference of total energies with and without a core hole, corrected on a surface for the hole's periodic images. Each functional takes the same structure, which r²SCAN+rVV10 in our DFT code relaxed, mostly from a learned potential's proposal. Each element's binding energies are tied to one measured line, so the functionals' agreement on their size shows little, and it's their changes between members that test them. The runs have a frozen core, and on our test molecules r²SCAN's 2p shifts of Al, Si, P and S were on average 6 to 7% larger than all-electron PySCF's, by up to 0.6 eV, and some metals' were off by as large a share or more. A small shift whose initial- and final-state parts nearly cancel can be off by a larger one. A member with unlike atoms of an element gives the sort that its note names. Unless the quantity names an element, that atom can be of another element from one member to the next, as the one that binds comes first. Outside metals each face has its own zero, its vacuum level, so a change of binding energy between faces includes that of their potentials, and spectra wouldn't show it as it stands. Members can differ in their site and coverage, and their own records have the known errors."], "members": [{"member": "F2", "note": "1s of F, bonded to Ir of the surface; counted from free F2's F bonded to F; its sort is unchecked against measurements", "r²SCAN": -9.26, "RPBE": -9.28, "PBEsol": -9.11}, {"member": "Cl2", "note": "2p3/2 of Cl, bonded to 2 Ir of the surface; counted from free Cl2's Cl bonded to Cl", "r²SCAN": -4.26, "RPBE": -4.3, "PBEsol": -4.05}, {"member": "Br2", "note": "3d5/2 of Br, bonded to Ir of the surface; counted from free Br2's Br bonded to Br", "r²SCAN": -4.46, "RPBE": -4.42, "PBEsol": -4.23}], "agreement": {"margin": 0.1, "all methods": {"on_each_member's_sign": {"agree": 3, "disagree": 0}, "on_each_pair's_order": {"agree": 3, "disagree": 0}}, "RPBE against r²SCAN": {"on_each_member's_sign": {"agree": 3, "disagree": 0}, "on_each_pair's_order": {"agree": 3, "disagree": 0}, "mean_difference": -0.00667, "mean_absolute_difference_as_percent_of_the_mean_size": 0.6, "mean_absolute_difference_in_changes_between_members_as_percent_of_their_mean_size": 1.6}, "PBEsol against r²SCAN": {"on_each_member's_sign": {"agree": 3, "disagree": 0}, "on_each_pair's_order": {"agree": 3, "disagree": 0}, "mean_difference": 0.197, "mean_absolute_difference_as_percent_of_the_mean_size": 3.3, "mean_absolute_difference_in_changes_between_members_as_percent_of_their_mean_size": 1.6}}}, {"quantity": "shift from the substrate's own line, of a surface atom that the species has changed, in eV", "methods_and_checks": ["Plane-wave PAW DFT in VASP 6.6.1, as the difference of total energies with and without a core hole, corrected on a surface for the hole's periodic images. Each functional takes the same structure, which r²SCAN+rVV10 in our DFT code relaxed, mostly from a learned potential's proposal. Each element's binding energies are tied to one measured line, so the functionals' agreement on their size shows little, and it's their changes between members that test them. The runs have a frozen core, and on our test molecules r²SCAN's 2p shifts of Al, Si, P and S were on average 6 to 7% larger than all-electron PySCF's, by up to 0.6 eV, and some metals' were off by as large a share or more. A small shift whose initial- and final-state parts nearly cancel can be off by a larger one. A member with unlike atoms of an element gives the sort that its note names. Unless the quantity names an element, that atom can be of another element from one member to the next, as the one that binds comes first. Outside metals each face has its own zero, its vacuum level, so a change of binding energy between faces includes that of their potentials, and spectra wouldn't show it as it stands. Members can differ in their site and coverage, and their own records have the known errors."], "members": [{"member": "F2", "note": "4f7/2 of surface Ir bonded to 9 Ir, and to F of the species; its sort is unchecked against measurements", "r²SCAN": 0.01, "RPBE": 0.02, "PBEsol": 0.04}, {"member": "Cl2", "note": "4f7/2 of surface Ir bonded to 9 Ir, and to Cl of the species", "r²SCAN": -0.18, "RPBE": -0.17, "PBEsol": -0.16}, {"member": "Br2", "note": "4f7/2 of surface Ir bonded to 9 Ir, and to Br of the species", "r²SCAN": -0.29, "RPBE": -0.27, "PBEsol": -0.26}], "agreement": {"margin": 0.1, "all methods": {"on_each_member's_sign": {"agree": 2, "disagree": 0, "too_close_to_tell": 1}, "on_each_pair's_order": {"agree": 2, "disagree": 0, "too_close_to_tell": 1}}, "RPBE against r²SCAN": {"on_each_member's_sign": {"agree": 2, "disagree": 0, "too_close_to_tell": 1}, "on_each_pair's_order": {"agree": 2, "disagree": 0, "too_close_to_tell": 1}, "mean_difference": 0.0133, "mean_absolute_difference_as_percent_of_the_mean_size": 8.3, "mean_absolute_difference_in_changes_between_members_as_percent_of_their_mean_size": 3.3}, "PBEsol against r²SCAN": {"on_each_member's_sign": {"agree": 2, "disagree": 0, "too_close_to_tell": 1}, "on_each_pair's_order": {"agree": 2, "disagree": 0, "too_close_to_tell": 1}, "mean_difference": 0.0267, "mean_absolute_difference_as_percent_of_the_mean_size": 16.7, "mean_absolute_difference_in_changes_between_members_as_percent_of_their_mean_size": 3.3}}}]}